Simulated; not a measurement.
{"formula": "GaAsO3", "space_group": "R3m", "property": "refractive index and optical absorption", "method": {"name": "r²SCAN by independent particles, moved to HSE06's gap, without excitons, local fields, phonons or spin–orbit coupling", "program": "dft", "known_error": "In our tests on 54 crystals with direct gaps over 1.2 eV, it missed the refractive index measured below the gap by 3% on average, while Abbe numbers were about a quarter too high, and absorption near the edge was often only half the measured."}, "notes": ["The remaining notes are on the crystal's structure and ground state.", "The gap in r²SCAN is typically 20 to 30% too narrow, by our tests."], "structure": {"cell": {"a": 5.452, "c": 7.257}, "sites": [["Ga", "3a", 0, 0, 0], ["As", "3a", 0, 0, 0.3761], ["O", "9b", 0.1811, 0.8189, 0.8904]], "relaxed_in": "r²SCAN", "starting_structure": "a calculated one from the Open Quantum Materials Database"}, "values": {"refractive_index_at_long_wavelengths": 1.92, "electronic_permittivity": 3.69, "refractive_index_at_589_nm": 1.96, "refractive_index_at_589_nm_by_polarisation": {"across c": 1.97, "along c": 1.93}, "birefringence_at_long_wavelengths": 0.033, "birefringence_at_589_nm": 0.038, "abbe_number": 40, "onset_of_direct_absorption_at_1_per_μm_eV": 5.57, "onset_above_band_gap_eV": 1.14, "onset_of_direct_absorption_at_10_per_μm_eV": 6.3, "direct_absorption_at_589_nm_per_μm": 0, "efficiency_of_an_ideal_solar_cell_0.5_μm_thick_by_direct_absorption_percent": 0.0}, "ground_state": {"method": "r²SCAN", "program": "dft", "energy_above_hull_meV_per_atom": 86, "magnetic_order": "none"}, "notes_on_the_results": {"notes": ["Every transition is moved up by 1.19 eV, which makes the least direct gap 5.34 eV, as in HSE06. The band gap in HSE06 is 4.42 eV, and without phonons nothing is absorbed between the two.", "The transition across r²SCAN's least direct gap, at Γ, is forbidden or nearly so: its Kane energy 2|p|²/m is under 0.01 eV. The first transition at that point whose mean Kane energy is 1 eV or more lies 0.27 eV higher.", "Up to 12 eV, the mean ε₂, smoothed by 0.1 eV, has peaks of 6.6 at 8.1 eV, 4.8 at 9.5 eV and 4.2 at 11.0 eV.", "The onsets share the error of HSE06's gap. In our tests on crystals other than halides to which it gave 4 to 6 eV, HSE06 missed 14 measured band gaps by 0.4 eV on average, nearly always too narrow, and 28 edges of absorption by as much, either way."]}, "run_times": {"this_property": ["HSE06 single point with band energies (5 atoms, 108 k-points, bands at 3 k-points): 9 s on 16 vCPUs (AMD EPYC).", "r²SCAN single point with independent-particle optics (5 atoms, 250 k-points, 38 bands, k·p interpolation between the k-points): 17 s on 4 vCPUs (AMD EPYC).", "r²SCAN single point with independent-particle optics (5 atoms, 250 k-points, 1 k-point for the optics, 10 empty bands): 6 s on 4 vCPUs (AMD EPYC).", "Together these used 3.9 vCPU-minutes."]}}